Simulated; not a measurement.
{"formula": "Ta5Sb4", "space_group": "I4/m", "property": "phonon spectrum", "method": {"name": "harmonic phonons by finite displacements in r²SCAN", "program": "The DFT code for the forces and phonopy 4.13 for the interpolation, with our own scripts for the force constants and sums", "known_error": "In our tests on crystals that r²SCAN makes metals without moments, the entropy at 298 K was typically 2% from the measured one and at worst 13% too low (13 crystals), the highest optical frequency at Γ, without any longitudinal shift, typically 4% and at worst 14% (14), and the zone's boundary wasn't tested."}, "notes": ["The force constants are from frozen waves at 8 distinct wavevectors, on a superlattice that is at least 18 Å across.", "The electrons are smeared by 0.15 eV, which weakens any anomaly that comes from the Fermi surface.", "The sums over the modes are given whether or not the crystal survives to each temperature, and leave out anharmonicity, thermal expansion and the electrons' part.", "The k-points can move a metal's low modes far: in our tests a denser mesh raised one by half in one metal, and made a large imaginary one real in another.", "An instability that the Fermi surface causes between the calculated wavevectors could be missed, as could a weak one to a uniform strain.", "The Debye temperature is that of a Debye spectrum with the same mean frequency, and can lie far from the usual one, which rests on the sound waves.", "The dispersion's lines are in the reciprocal axes of the conventional cell, and run from Γ up to the wave that doubles the primitive cell. A point with * is interpolated, which is least sure for the lowest branches, and can make a real mode imaginary.", "Wavevectors q are in the reciprocal axes of the conventional cell. After ≡ comes the shortest equivalent one.", "The values leave out spin–orbit coupling."], "caution": "The crystal's structure or ground state is in some doubt; see the notes after the results.", "structure": {"cell": {"a": 10.303, "c": 3.574}, "sites": [["Ta", "2a", 0, 0, 0], ["Ta", "8h", 0.3127, 0.373, 0], ["Sb", "8h", 0.0534, 0.294, 0]], "relaxed_in": "r²SCAN", "starting_structure": "a measured one from the Crystallography Open Database"}, "values": {"has_imaginary_modes": false, "highest_frequency_cm-1": 227, "optical_frequencies_at_gamma_cm-1": [66, 75, 88, 98, 98, 108, 108, 121, 136, 142, 150, 150, 151, 161, 161, 168, 172, 180, 182, 182, 204, 208, 211, 211], "frequencies_at_zone_boundary_cm-1": {"q = (1/2, 1/2, 0)": [35, 45, 55, 77, 80, 85, 92, 105, 107, 111, 118, 122, 138, 144, 147, 152, 158, 160, 165, 174, 179, 180, 184, 199, 206, 217, 219], "q = (0, 0, 1) ≡ (1, 0, 0)": [62, 64, 77, 77, 79, 93, 93, 98, 98, 99, 125, 131, 132, 138, 143, 152, 152, 164, 164, 167, 176, 176, 191, 202, 208, 208, 227], "q = (1/2, 0, 1/2)": [76, 78, 82, 90, 92, 104, 106, 111, 119, 123, 127, 136, 140, 142, 144, 152, 170, 170, 172, 182, 188, 195, 196, 201, 202, 207, 211]}, "dispersion_cm-1": {"(ζ, 0, 0)": {"ζ = 0": [0, 0, 0, 66, 75, 88, 98, 98, 108, 108, 121, 136, 142, 150, 150, 151, 161, 161, 168, 172, 180, 182, 182, 204, 207, 211, 211], "ζ = 1/2*": [41, 41, 53, 70, 80, 92, 95, 97, 99, 117, 122, 123, 138, 146, 147, 152, 159, 161, 163, 171, 175, 181, 188, 200, 207, 211, 221], "ζ = 1": [62, 64, 77, 77, 79, 93, 93, 98, 98, 99, 125, 131, 132, 138, 143, 152, 152, 164, 164, 167, 176, 176, 191, 202, 208, 208, 227]}, "(ζ, ζ, 0)": {"ζ = 0": [0, 0, 0, 66, 75, 88, 98, 98, 108, 108, 121, 136, 142, 150, 150, 151, 161, 161, 168, 172, 180, 182, 182, 204, 207, 211, 211], "ζ = 1/4*": [19, 29, 46, 68, 76, 88, 93, 101, 108, 112, 122, 127, 140, 147, 148, 153, 161, 162, 163, 174, 178, 181, 184, 201, 206, 214, 216], "ζ = 1/2": [35, 45, 55, 77, 80, 85, 92, 105, 107, 111, 118, 122, 138, 144, 147, 152, 158, 160, 165, 174, 179, 180, 184, 199, 206, 217, 219]}, "(0, 0, ζ)": {"ζ = 0": [0, 0, 0, 66, 75, 88, 98, 98, 108, 108, 121, 136, 142, 150, 150, 151, 161, 161, 168, 172, 180, 182, 182, 204, 207, 211, 211], "ζ = 1/2*": [81, 81, 81, 86, 89, 101, 106, 106, 122, 122, 134, 139, 139, 140, 146, 152, 166, 170, 170, 185, 192, 192, 194, 200, 205, 205, 211], "ζ = 1": [62, 64, 77, 77, 79, 93, 93, 98, 98, 99, 125, 131, 132, 138, 143, 152, 152, 164, 164, 167, 176, 176, 191, 202, 208, 208, 227]}}, "density_of_states": {"bin_width_cm-1": 20, "percent_of_modes": [0, 1, 3, 9, 12, 12, 10, 14, 12, 15, 11, 0]}, "mean_frequency_cm-1": 140, "mean_frequency_by_element_cm-1": {"Ta": 132, "Sb": 151}, "debye_temperature_of_the_mean_frequency_K": 269, "widest_gap_cm-1": 0, "zero_point_energy_meV_per_atom": 26.1, "vibrational_free_energy_meV_per_atom": {"50 K": 26, "100 K": 21, "200 K": -1, "298 K": -34, "600 K": -179, "1000 K": -431}, "vibrational_entropy_J_per_K_mol_atoms": {"50 K": 4.0, "100 K": 13.2, "200 K": 27.5, "298 K": 36.9, "600 K": 53.9, "1000 K": 66.6}, "isochoric_heat_capacity_J_per_K_mol_atoms": {"50 K": 8.6, "100 K": 17.8, "200 K": 22.8, "298 K": 23.9, "600 K": 24.7, "1000 K": 24.8}, "isochoric_specific_heat_at_298_K_J_per_g_K": 0.155, "mean_on_site_force_constant_N_per_m": {"Ta": 206, "Sb": 181}, "rms_displacement_along_one_axis_at_298_K_Å": {"Ta": 0.064, "Sb": 0.068}, "rms_displacement_along_one_axis_at_0_K_Å": {"Ta": 0.029, "Sb": 0.033}, "rms_displacement_by_axis_at_298_K_Å": {"Ta": {"c": 0.065, "perpendicular to c": 0.063}, "Sb": {"c": 0.067, "perpendicular to c": 0.069}}}, "ground_state": {"method": "r²SCAN", "program": "dft", "energy_above_hull_meV_per_atom": 0, "magnetic_order": "none"}, "notes_on_the_results": {"notes": ["The zone's boundary is listed only where a wave doubles the cell. The softest mode there has 66% of its kinetic energy on Ta and 34% on Sb, and moves the atoms mostly perpendicular to c.", "The spectrum has no gap wider than 6 cm⁻¹.", "The remaining notes are on the crystal's structure and ground state.", "Learned potentials relaxed some other structures of this formula and put them higher, and DFT didn't calculate them, so one may still be lower."]}, "run_times": {"this_property": ["r²SCAN single point, 74 runs: from 10 s (9 atoms, 648 k-points) to 6.0 min (54 atoms, 108 k-points) on 16 vCPUs, summing to 3.0 h.", "phonopy, phonon spectrum and thermal properties from given force constants (9 atoms): 2 s on 4 vCPUs (AMD EPYC).", "phonopy, phonon density of states from given force constants (9 atoms): 2 s on 4 vCPUs (AMD EPYC).", "phonopy, phonon dispersion from given force constants (9 atoms): 2 s on 4 vCPUs (AMD EPYC).", "Together these used 48 vCPU-hours."]}}